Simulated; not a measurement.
{"formula": "La2SnSb4", "space_group": "P-4m2", "property": "Mössbauer parameters", "of": {"nucleus": "121Sb"}, "method": {"name": "r²SCAN+rVV10", "program": "dft", "known_error": "In our tests its isomer shifts missed 16 measured ones by 0.5 mm/s on average, and its quadrupole couplings missed 83 measured ones of various elements, three of them Sb's, by 10% in the median."}, "notes": ["The parameters are for atoms at rest. Velocities are for the γ ray of 37.13 keV. The coupling is eQVzz, for the ground level's tabulated quadrupole moment Q of −543 mb (Stone, IAEA, INDC(NDS)-0833, 2021). A site's number counts its element's sites in the structure's order.", "The isomer shift is against InSb, from the density at the nucleus by a straight line that is fitted to the measured shifts of 16 sites. In our tests that line put InSb itself at +0.47 mm/s, and not at zero. How well it ranks similar crystals hasn't been tested.", "Spin–orbit coupling is left out, which can move the gradients at and beside Sn and Sb. In our tests it moved some heavy elements' by next to nothing, and Bi's in Bi₂Se₃ by over half.", "Where the asymmetry is near 1, the signs and Vzz's axis say little."], "structure": {"cell": {"a": 4.386, "c": 11.517}, "sites": [["La", "2g", 0, 0.5, 0.2805], ["Sn", "1a", 0, 0, 0], ["Sb", "1c", 0.5, 0.5, 0.5], ["Sb", "1d", 0, 0, 0.5], ["Sb", "2g", 0, 0.5, 0.8202]], "relaxed_in": "r²SCAN+rVV10", "starting_structure": "a calculated one from the Alexandria database"}, "values": {"sites": {"Sb1": {"isomer_shift_mm_per_s": -0.96, "quadrupole_coupling_mm_per_s": 17.25, "Vzz_1e21_V_per_m2": -39.3, "asymmetry": 0, "Vzz_axis": "along c"}, "Sb2": {"isomer_shift_mm_per_s": -0.86, "quadrupole_coupling_mm_per_s": 15.79, "Vzz_1e21_V_per_m2": -36.0, "asymmetry": 0, "Vzz_axis": "along c"}, "Sb3": {"isomer_shift_mm_per_s": 0.06, "quadrupole_coupling_mm_per_s": 11.59, "Vzz_1e21_V_per_m2": -26.4, "asymmetry": 0.93, "Vzz_axis": "at right angles to c"}}, "mean_isomer_shift_mm_per_s": -0.42}, "ground_state": {"method": "r²SCAN+rVV10", "program": "dft", "energy_above_hull_meV_per_atom": 65, "magnetic_order": "none"}, "notes_on_the_results": {"notes": ["By Löwdin's projections, Sb1's valence shell holds 1.65 s and 3.39 p electrons, of which the p orbital along the axis of Vzz holds 1.38 electrons, and the two across it 1.00 each on average; Sb2's valence shell holds 1.64 s and 3.39 p electrons, of which the p orbital along the axis of Vzz holds 1.36 electrons, and the two across it 1.01 each on average; Sb3's valence shell holds 1.59 s and 3.60 p electrons, of which the p orbital along the axis of Vzz holds 1.39 electrons, and the two across it 1.11 each on average. These counts move charge from anions to cations, so they compare only between sites with like neighbours, and to about 0.03 electron. In our tests such counts followed large changes of a gradient, but not always those of about 10%. In a few test crystals an s electron was worth about −19 mm/s of shift, and a p electron +1."]}, "run_times": {"this_property": ["r²SCAN+rVV10 single point with electric field gradients (7 atoms, 1,690 k-points): 17 s on 16 vCPUs (AMD EPYC).", "r²SCAN+rVV10 single point with electric field gradients (7 atoms, 800 k-points): 23 s on 4 vCPUs (AMD EPYC).", "r²SCAN+rVV10 single point (7 atoms, 384 k-points): 32 s on 4 vCPUs (AMD EPYC).", "Together these used 8.2 vCPU-minutes."]}}